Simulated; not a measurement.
{"formula": "Rh3In2Sb", "space_group": "Cmcm", "property": "plasma frequency and Fermi velocity", "method": {"name": "r²SCAN", "program": "The DFT code and BoltzTraP2 26.3.1", "known_error": "In our tests on 28 metals, its plasma frequencies missed the measured ones by 13% in the median and were mostly too high, most of all in the magnets Fe and FeSn, at 1.7 and 2.6 times the measured."}, "notes": ["BoltzTraP2 interpolated the bands from 2810 irreducible k-points. The sums over the Fermi surface are at 300 K, without spin–orbit coupling. The plasma frequency is Drude's, unscreened. All electrons are taken to have one mean free path λ, which isn't calculated. Correlations that make electrons heavier are left out."], "values": {"plasma_frequency_eV": 4.23, "rms_fermi_velocity_1e5_m_per_s": 6.4, "resistivity_times_mean_free_path_1e-16_ohm_m2": 18.3, "lowest_plasma_frequency_eV": 2.98, "highest_plasma_frequency_eV": 4.76, "resistivity_times_mean_free_path_along_best_axis_1e-16_ohm_m2": 14.6, "resistivity_times_mean_free_path_along_worst_axis_1e-16_ohm_m2": 33.0}, "structure": {"cell": {"a": 11.653, "b": 6.75, "c": 5.839}, "sites": [["Rh", "4a", 0, 0, 0], ["Rh", "8e", 0.3513, 0, 0], ["In", "8g", 0.1755, 0.1604, 0.25], ["Sb", "4c", 0, 0.6838, 0.25]], "relaxed_in": "r²SCAN", "starting_structure": "a calculated one from the Alexandria database"}, "ground_state": {"method": "r²SCAN", "program": "dft", "energy_above_hull_meV_per_atom": 111, "magnetic_order": "none"}, "notes_on_the_results": {"notes": ["The plasma frequency is 4.76 eV along a, 4.70 along b and 2.98 along c, with a root mean square of 4.23. On their own k-mesh, these sums have 0.32 states per eV and atom at the Fermi level.", "The resistivity times λ is 14.6 × 10⁻¹⁶ Ω m² along a, 15.2 along b and 33.0 along c, with a harmonic mean of 18.3."]}, "run_times": {"this_property": ["r²SCAN single point with band energies, 11 runs (12 atoms, 192 k-points): from 15 s (bands at 68 k-points) to 87 s (bands at 936 k-points) on 16 vCPUs (Intel Xeon), summing to 7.7 min.", "BoltzTraP2, band interpolation and Boltzmann transport, 5 runs (12 atoms): from 5 s (5 bands, 68 irreducible k-points) to 42 s (7 bands, 2,810 irreducible k-points) on 4 vCPUs (Intel Xeon), summing to 69 s.", "Together these used 2.1 vCPU-hours."]}}